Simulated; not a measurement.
{"molecule": "SiClI2", "what": "The cross section and rate for the ionisation of chlorodiiodosilyl radical by electrons, with its polarisability, in the gas", "formula": "ClI2Si", "about": "Each species is calculated as one molecule in vacuum, in its lowest form found. Molecules are chosen to fill series, and some have never been made.", "series": ["The ions of MClI2, in the gas", "The ions of SiI2X, in the gas", "The ions of SiClX2, in the gas", "The ions of SiClₙI2, in the gas", "The ions of SiCl₃₋ₙIₙ, in the gas", "The ions of SiClIₙ, in the gas"], "method": {"structure": "The lowest form found of the neutral, a doublet, from starts that the learned potential OrbMol-v2 proposed. It was relaxed in ωB97X-D3(BJ), in PySCF.", "cross_section": "The binary-encounter-Bethe (BEB) model of Kim and Rudd (Phys. Rev. A 50, 3954), a formula with no fitted constant, on the binding and kinetic energies of Hartree–Fock orbitals from PySCF 2.15.1. Those are in def2-TZVP. The level with the largest share (89%) of the orbital that ωB97X-D3(BJ)'s ion lacks is moved to ωB97M-V's vertical ionisation energy, as is any that lies above that, and the others keep Hartree–Fock's energies, which are often too deep. The rates depend strongly on those levels, so they're rougher than the peak. It's the total over all the ions that a collision gives, but leaves out excitation followed by autoionisation. Orbitals of like energies are listed together. Atoms beyond Ne have that basis uncontracted, and SBKJC core potentials, after Huo and Kim (Chem. Phys. Lett. 319, 576). Ionisation from those cores is left out.", "on_G₀W₀'s_levels": "The same sum, on ωB97X-D3(BJ)'s orbitals in that basis, with their binding energies from PySCF's G₀W₀ (density-fitted, by analytic continuation), and with no level moved. Each estimates a band of the photoelectron spectrum, without spin–orbit coupling, though beyond about 20 eV a real band often breaks up into satellites. Levels that DFT puts deeper than 40 eV only keep DFT's energies, and are marked so. A level's make-up is Löwdin's, in the free atoms' orbitals. Each spin has levels of its own, which only roughly stand for the ion's multiplets.", "dipole_and_polarisability": "ωB97M-V without its VV10 term, in PySCF, with all electrons in x2c-TZVPPall and diffuse functions. The polarisability is the electronic part alone, from the dipole in small static fields."}, "checks_against_measurements": ["On 13 measured peak cross sections of main-group molecules (etchants, CO2 and halides of Si, Ga, Ge and Sn), BEB on Hartree–Fock's levels is off by a mean of 1.54 Å² (20.6%), and it misses the limits that were set beforehand (20% in values, 50% in their differences, and 85% of those with the right sign). Its mean signed error is -9.8%, and its largest is 3.71 Å². Its differences between related molecules are 38% off, and 10 of the 11 that are clearly not zero have the right sign. On those 13, BEB on G₀W₀'s levels is off by 22.7%, and misses the limits too. On 7 more (alcohols, oxides of nitrogen and C2H2), which are too few to judge, the two are off by 12.5% and 20.6%, or 16.1% and 19.5% with a rough value for SiMe4.", "The rates, and the cross sections away from the peak, aren't checked.", "On 240 measured photoelectron bands up to 20 eV, of 50 small closed-shell molecules with no metal (matched in order), G₀W₀ is off by a mean of 0.24 eV (1.6%) and at most 1.0 eV, which passes the limit of 3% that was set beforehand. On 58 measured first bands of closed shells, many with heavy atoms, G₀W₀ is off by a mean of 0.15 eV (1.3%) and at most 0.5 eV, which passes the limit of 3% that was set beforehand. Radicals' aren't checked.", "On 16 measured polarisabilities (of hydrides, halides, three metallocenes and OsO4), ωB97M-V is off by a mean of 0.31 Å³ (3.6%), which passes the limit of 6% that was set beforehand, as do its trends. It had no case like this one, so this counts as unchecked."], "vertical_ionisation_energy_eV": {"ωB97M-V": 8.26, "PBE0-D3(BJ)": 8.33, "r²SCAN-D4": 8.31, "B2GP-PLYP-D3(BJ)": 8.23, "CCSD(T)": 8.22}, "Hartree–Fock_orbitals_[binding_eV,kinetic_eV,electrons]": [[9.3, 16.1, 1, "moved to the ionisation energy"], [10.3, 14.1, 2], [10.6, 13.7, 2], [11.0, 13.8, 2], [11.2, 12.6, 1], [11.8, 13.9, 1], [12.0, 17.4, 1], [12.4, 17.7, 1], [13.6, 20.8, 1], [14.2, 18.4, 4], [14.7, 18.3, 1], [17.6, 15.8, 1], [18.6, 14.1, 1], [24.7, 10.4, 2], [25.5, 9.4, 2], [30.5, 13.8, 2]], "BEB_cross_section_Å²": {"10 eV": 0.271, "12 eV": 1.36, "15 eV": 4.09, "20 eV": 8.31, "30 eV": 13.1, "50 eV": 16.0, "70 eV": 15.9, "100 eV": 14.7, "200 eV": 10.7, "500 eV": 5.91, "1000 eV": 3.49}, "its_peak": {"eV": 58, "Å²": 16.1}, "BEB_rate_coefficient_for_Maxwellian_electrons_m³_per_s": {"kT = 2 eV": {"value": 7.4e-16, "with_the_methods'_highest_and_lowest_ionisation_energies": [7.3e-16, 7.5e-16]}, "kT = 3 eV": {"value": 5.3e-15, "with_the_methods'_highest_and_lowest_ionisation_energies": [5.3e-15, 5.3e-15]}, "kT = 5 eV": {"value": 3e-14, "with_the_methods'_highest_and_lowest_ionisation_energies": [3e-14, 3.1e-14]}, "kT = 10 eV": {"value": 1.4e-13, "with_the_methods'_highest_and_lowest_ionisation_energies": [1.4e-13, 1.4e-13]}}, "on_G₀W₀'s_levels": {"G₀W₀_levels_[binding_eV,kinetic_eV,electrons,make-up]": [[8.6, 16.5, 1, "42% I 5p, 29% Si 3p"], [9.9, 14.5, 2, "98% I 5p"], [10.2, 14.1, 2, "96% I 5p"], [10.6, 14.5, 2, "86% I 5p"], [10.8, 13.2, 1, "86% I 5p"], [11.1, 14.1, 1, "73% I 5p"], [11.5, 18.6, 1, "51% I 5p, 38% Cl 3p"], [11.7, 18.9, 1, "49% I 5p, 44% Cl 3p"], [12.7, 20.0, 1, "79% Cl 3p"], [13.2, 18.2, 2, "62% Cl 3p"], [13.4, 17.3, 2, "43% Cl 3p, 32% I 5p"], [13.8, 18.4, 1, "44% Cl 3p, 30% I 5p"], [16.4, 15.0, 1, "33% Cl 3p, 27% Si 3s"], [16.9, 14.0, 1, "34% Si 3s, 27% Cl 3p"], [21.5, 10.6, 2, "86% I 5s"], [22.1, 9.7, 2, "76% I 5s"], [25.8, 13.7, 2, "80% Cl 3s"]], "BEB_cross_section_Å²": {"10 eV": 0.201, "12 eV": 1.67, "15 eV": 4.83, "20 eV": 9.38, "30 eV": 14.6, "50 eV": 17.6, "70 eV": 17.4, "100 eV": 15.9, "200 eV": 11.6, "500 eV": 6.34, "1000 eV": 3.73}, "its_peak": {"eV": 56, "Å²": 17.7}, "BEB_rate_coefficient_for_Maxwellian_electrons_m³_per_s": {"kT = 2 eV": 8.4e-16, "kT = 3 eV": 6.1e-15, "kT = 5 eV": 3.5e-14, "kT = 10 eV": 1.5e-13}, "agreement": "Its first level, at 8.63 eV, is 3% above ωB97M-V's vertical ionisation energy without its spin–orbit shift. Its peak is 10% above that on Hartree–Fock's levels, and its rate at kT = 3 eV is 14% above theirs."}, "in_ωB97M-V": {"dipole_moment_D": 0.48, "mean_polarisability_Å³": 17.1}, "atoms_in_ωB97X-D3(BJ)_Å": "Si 0.000 0.000 0.000; Cl 1.489 -1.093 -0.879; I 0.701 2.302 0.162; I -0.461 -0.904 2.188", "run_times": ["ωB97X-D3(BJ) relaxations of a neutral species, with its vibrations, and its single points in four functionals and with spin–orbit coupling, and its ions at that structure, its Hartree–Fock orbitals and its dipole in small fields, in PySCF (4 atoms): 251 s on 8 vCPUs (AMD EPYC).", "ωB97X-D3(BJ) single points of a neutral and its cation, with the neutral's Hartree–Fock orbitals and G0W0 levels, in PySCF (4 atoms): 63 s on 4 vCPUs (AMD EPYC)."]}